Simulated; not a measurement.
{"formula": "Ir2SnSi2", "space_group": "I4/mmm", "property": "relaxed structure and formation energy", "method": {"name": "r²SCAN", "program": "our DFT code", "known_error": "On alloys and other crystals with few anions or none in our tests, it missed measured formation enthalpies by 0.05 eV per atom and volumes by 1.5% on average. Its competing phases and elements may have used any of our builds. Put on one zero, their energies agreed within 0.13 meV per atom in nine of ten, but about one magnetic run in fifty ended in another state."}, "notes": ["A learned potential took the relaxation's first steps, and DFT finished it. No distortion of lower symmetry was looked for, except any that an order of spins or orbitals brings, so the crystal may be unstable against one.", "The values with spin–orbit coupling rest on a further run, with no atom moved. All the others leave it out. In our tests on six compounds, our DFT code and VASP differed by 0.01 eV per atom on average in the coupling's effect on the formation energy.", "The hull is built from a list of measured and predicted phases of these elements, in the same method. Most of those were relaxed by a learned potential and then loosely by DFT, which in a few left the potential's cell as it was.", "In our tests the cohesive energies of 22 transition metals missed by 0.4 eV per atom on average, and a compound carries its elements' errors in proportion.", "The states at the Fermi level are averaged over about 0.1 eV.", "The formation energy is relative to fcc Ir, grey Sn and diamond Si.", "Our list of phases has no other structure of this formula, so none was compared.", "r²SCAN puts grey tin, the reference for Sn, about 0.1 eV per atom too far below white tin, the metal (against the real difference in Mehl et al., arXiv:2010.07168). So a metal's formation energy can be about 0.1 eV too high for each Sn atom, as our fit to measured intermetallics also finds, with a wide scatter. That changes its energy above the hull only where elemental Sn is a competing phase."], "values": {"formation_energy_eV_per_atom": -0.464, "energy_above_hull_meV_per_atom": 124, "cohesive_energy_eV_per_atom": 5.83, "band_gap_eV": 0.0, "states_at_fermi_level_per_eV_per_atom": 0.34, "unenhanced_sommerfeld_coefficient_mJ_per_K2_per_mol_of_atoms": 0.8, "density_g_per_cm3": 11.36, "volume_Å3_per_atom": 16.35, "magnetic_order": "none", "formation_energy_with_spin_orbit_eV_per_atom": -0.442, "band_gap_with_spin_orbit_eV": 0.0, "states_at_fermi_level_with_spin_orbit_per_eV_per_atom": 0.33, "dimensions_of_bonding": 3, "is_polar": false, "nearest_neighbours_Å": {"Ir–Si": 2.37, "Ir–Sn": 3.02}, "neighbours": {"Ir": "4 Si at 2.37 Å, 1 Ir at 2.97 Å and 4 Sn at 3.02 Å", "Sn": "8 Ir at 3.02 Å [distorted cube]", "Si": "4 Ir at 2.37 Å and 4 Si at 2.63 Å"}, "shortest_distances_of_other_pairs_Å": {"Sn–Si": 3.49, "Sn–Sn": 3.72}, "lowest_mixture_of_other_formulas": [{"formula": "Ir4Si5", "space_group": "P2_1/m", "share_of_atoms": 0.72, "formation_energy_eV_per_atom": -0.716, "structure_is_from": "the Materials Project"}, {"formula": "IrSn2", "space_group": "Fm-3m", "share_of_atoms": 0.24, "formation_energy_eV_per_atom": -0.298, "structure_is_from": "the Materials Project"}, {"formula": "Sn", "share_of_atoms": 0.04}], "energy_above_that_mixture_meV_per_atom": 124}, "structure": {"cell": {"a": 3.717, "c": 11.832}, "sites": [["Ir", "4e", 0, 0, 0.3745], ["Sn", "2a", 0, 0, 0], ["Si", "4d", 0, 0.5, 0.25]], "relaxed_in": "r²SCAN", "before_relaxation": {"source": "a calculated one from the Alexandria database", "space_group": "I4/mmm", "cell": {"a": 3.75, "c": 11.904}, "sites": [["Ir", "4e", 0, 0, 0.3745], ["Sn", "2a", 0, 0, 0], ["Si", "4d", 0, 0.5, 0.25]]}}, "notes_on_the_results": {"notes": ["No lower state came from starting with parallel spins."]}, "run_times": {"relaxation_and_ground_state": ["The learned potential PET-MAD, first guess at the structure, which DFT may not use (5 atoms): 9 s on 4 vCPUs (Intel Xeon).", "Our DFT code, r²SCAN single point, 5 runs (5 atoms): from 6 s (400 k-points, light settings) to 10 s (1,125 k-points) on 4 vCPUs (Intel Xeon), summing to 39 s.", "Our DFT code, r²SCAN relaxation (5 atoms, 512 k-points, 5 steps): 11 s on 4 vCPUs (Intel Xeon).", "Our DFT code, r²SCAN single point with band energies (5 atoms, 512 k-points, bands at 256 k-points): 21 s on 4 vCPUs (Intel Xeon).", "Our DFT code, r²SCAN single point with density of states (5 atoms, 243 k-points, 1,944-point k-mesh for the density of states): 8 s on 4 vCPUs (Intel Xeon).", "Our DFT code, r²SCAN+SOC single point with density of states (5 atoms, 243 k-points, 1,944-point k-mesh for the density of states): 24 s on 16 vCPUs (Intel Xeon).", "Together these used 12 vCPU-minutes."]}}